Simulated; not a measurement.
{"series": "Ions by the loss of L from InH3L (L neutral), in the gas", "what_changes": "the ligand L", "about": "These values are gathered from the members' own records, and the series may have further members that aren't given here. A pair of members is compared in the methods that have both. The methods disagree on it if two put it in opposite orders, each by more than any stated margin, and it's otherwise too close to tell if one is within that margin. Signs are counted likewise. A percentage is null where the mean size is within the margin. Agreement between methods doesn't show that they're right.", "quantities": [{"quantity": "the threshold at 0 K of dissociative ionisation, in eV", "methods_and_checks": ["A threshold is the least energy that an electron has to bring for the parts at rest, with no barrier or resonance calculated, and a negative one means that the step gives out energy. Single points in PySCF, in a triple-zeta basis with diffuse functions (quadruple zeta for CCSD(T)), on ωB97X-D3(BJ) structures, with a shared spin–orbit shift and, unless the value is vertical, zero-point energy. A member may never have been made. Each ion has the lowest form that any start reached. Other isomers weren't searched for, and may lie lower. The check that follows covers only the members that are marked as within it. On 16 measured thresholds of dissociative ionisation (of halomethanes, three hydrides and three carbonyls), ωB97M-V is off by a mean of 0.25 eV (2.1%), which passes the limit of 3% that was set beforehand, as do its trends."], "members": [{"member": "e⁻ + InH3(C2H4) → InH3⁺ (as loosely held pieces) + C2H4 + 2 e⁻ (L = C2H4, ethylene)", "note": "InH3⁺ has 1 stretched or broken In–H bond (2.45 Å). Without the long bond, its pieces are InH2 (Hirshfeld charge +0.85) and H (Hirshfeld charge +0.15). So this value isn't comparable with an intact ion's.", "ωB97M-V": 9.98, "PBE0-D3(BJ)": 9.81, "r²SCAN-D4": 9.87, "B2GP-PLYP-D3(BJ)": 9.83, "CCSD(T)": 9.94}, {"member": "e⁻ + InH3(CO) → InH3⁺ (as loosely held pieces) + CO + 2 e⁻ (L = CO, carbonyl)", "note": "InH3⁺ has 1 stretched or broken In–H bond (2.45 Å). Without the long bond, its pieces are InH2 (Hirshfeld charge +0.85) and H (Hirshfeld charge +0.15). So this value isn't comparable with an intact ion's.", "ωB97M-V": 9.87, "PBE0-D3(BJ)": 9.71, "r²SCAN-D4": 9.78, "B2GP-PLYP-D3(BJ)": 9.73, "CCSD(T)": 9.84}, {"member": "e⁻ + InH3(PH3) → InH3⁺ (as loosely held pieces) + PH3 + 2 e⁻ (L = PH3, phosphine)", "note": "InH3⁺ has 1 stretched or broken In–H bond (2.45 Å). Without the long bond, its pieces are InH2 (Hirshfeld charge +0.85) and H (Hirshfeld charge +0.15). So this value isn't comparable with an intact ion's.", "ωB97M-V": 10.01, "PBE0-D3(BJ)": 9.9, "r²SCAN-D4": 9.94, "B2GP-PLYP-D3(BJ)": 9.93, "CCSD(T)": 10.0}, {"member": "e⁻ + InH3(PMe3) → InH3⁺ (as loosely held pieces) + PMe3 + 2 e⁻ (L = PMe3, trimethylphosphine)", "note": "InH3⁺ has 1 stretched or broken In–H bond (2.45 Å). Without the long bond, its pieces are InH2 (Hirshfeld charge +0.85) and H (Hirshfeld charge +0.15). So this value isn't comparable with an intact ion's.", "ωB97M-V": 10.48, "PBE0-D3(BJ)": 10.4, "r²SCAN-D4": 10.44, "B2GP-PLYP-D3(BJ)": 10.42, "CCSD(T)": 10.48}, {"member": "e⁻ + InH3(AsH3) → InH3⁺ (as loosely held pieces) + AsH3 + 2 e⁻ (L = AsH3, arsine)", "note": "InH3⁺ has 1 stretched or broken In–H bond (2.45 Å). Without the long bond, its pieces are InH2 (Hirshfeld charge +0.85) and H (Hirshfeld charge +0.15). So this value isn't comparable with an intact ion's.", "ωB97M-V": 9.94, "PBE0-D3(BJ)": 9.81, "r²SCAN-D4": 9.83, "B2GP-PLYP-D3(BJ)": 9.86, "CCSD(T)": 9.92}, {"member": "e⁻ + InH3(NH3) → InH3⁺ (as loosely held pieces) + NH3 + 2 e⁻ (L = NH3, ammine)", "note": "InH3⁺ has 1 stretched or broken In–H bond (2.45 Å). Without the long bond, its pieces are InH2 (Hirshfeld charge +0.85) and H (Hirshfeld charge +0.15). So this value isn't comparable with an intact ion's.", "ωB97M-V": 10.36, "PBE0-D3(BJ)": 10.18, "r²SCAN-D4": 10.25, "B2GP-PLYP-D3(BJ)": 10.2, "CCSD(T)": 10.34}, {"member": "e⁻ + InH3(NHMe2) → InH3⁺ (as loosely held pieces) + HNMe2 + 2 e⁻ (L = NHMe2, dimethylamine)", "note": "InH3⁺ has 1 stretched or broken In–H bond (2.45 Å). Without the long bond, its pieces are InH2 (Hirshfeld charge +0.85) and H (Hirshfeld charge +0.15). So this value isn't comparable with an intact ion's.", "ωB97M-V": 10.54, "PBE0-D3(BJ)": 10.34, "r²SCAN-D4": 10.42, "B2GP-PLYP-D3(BJ)": 10.42, "CCSD(T)": 10.57}, {"member": "e⁻ + InH3(NMe3) → InH3⁺ (as loosely held pieces) + NMe3 + 2 e⁻ (L = NMe3, trimethylamine)", "note": "InH3⁺ has 1 stretched or broken In–H bond (2.45 Å). Without the long bond, its pieces are InH2 (Hirshfeld charge +0.85) and H (Hirshfeld charge +0.15). So this value isn't comparable with an intact ion's.", "ωB97M-V": 10.57, "PBE0-D3(BJ)": 10.35, "r²SCAN-D4": 10.43, "B2GP-PLYP-D3(BJ)": 10.47, "CCSD(T)": 10.62}, {"member": "e⁻ + InH3(py) → InH3⁺ (as loosely held pieces) + pyridine + 2 e⁻ (L = py, pyridine)", "note": "InH3⁺ has 1 stretched or broken In–H bond (2.45 Å). Without the long bond, its pieces are InH2 (Hirshfeld charge +0.85) and H (Hirshfeld charge +0.15). So this value isn't comparable with an intact ion's.", "ωB97M-V": 10.46, "PBE0-D3(BJ)": 10.27, "r²SCAN-D4": 10.35, "B2GP-PLYP-D3(BJ)": 10.35, "CCSD(T)": 10.48}, {"member": "e⁻ + InH3(NCMe) → InH3⁺ (as loosely held pieces) + MeCN + 2 e⁻ (L = NCMe, acetonitrile)", "note": "InH3⁺ has 1 stretched or broken In–H bond (2.45 Å). Without the long bond, its pieces are InH2 (Hirshfeld charge +0.85) and H (Hirshfeld charge +0.15). So this value isn't comparable with an intact ion's.", "ωB97M-V": 10.18, "PBE0-D3(BJ)": 9.99, "r²SCAN-D4": 10.07, "B2GP-PLYP-D3(BJ)": 10.04, "CCSD(T)": 10.16}, {"member": "e⁻ + InH3(OH2) → InH3⁺ (as loosely held pieces) + H2O + 2 e⁻ (L = OH2, aqua)", "note": "InH3⁺ has 1 stretched or broken In–H bond (2.45 Å). Without the long bond, its pieces are InH2 (Hirshfeld charge +0.85) and H (Hirshfeld charge +0.15). So this value isn't comparable with an intact ion's.", "ωB97M-V": 10.08, "PBE0-D3(BJ)": 9.87, "r²SCAN-D4": 9.96, "B2GP-PLYP-D3(BJ)": 9.9, "CCSD(T)": 10.04}, {"member": "e⁻ + InH3(OMe2) → InH3⁺ (as loosely held pieces) + Me2O + 2 e⁻ (L = OMe2, dimethyl ether)", "note": "InH3⁺ has 1 stretched or broken In–H bond (2.45 Å). Without the long bond, its pieces are InH2 (Hirshfeld charge +0.85) and H (Hirshfeld charge +0.15). So this value isn't comparable with an intact ion's.", "ωB97M-V": 10.22, "PBE0-D3(BJ)": 9.99, "r²SCAN-D4": 10.09, "B2GP-PLYP-D3(BJ)": 10.08, "CCSD(T)": 10.23}, {"member": "e⁻ + InH3(SMe2) → InH3⁺ (as loosely held pieces) + Me2S + 2 e⁻ (L = SMe2, dimethyl sulfide)", "note": "InH3⁺ has 1 stretched or broken In–H bond (2.45 Å). Without the long bond, its pieces are InH2 (Hirshfeld charge +0.85) and H (Hirshfeld charge +0.15). So this value isn't comparable with an intact ion's.", "ωB97M-V": 10.29, "PBE0-D3(BJ)": 10.14, "r²SCAN-D4": 10.2, "B2GP-PLYP-D3(BJ)": 10.18, "CCSD(T)": 10.27}], "agreement": {"margin": 0.05, "all methods": {"on_each_member's_sign": {"agree": 13, "disagree": 0}, "on_each_pair's_order": {"agree": 66, "disagree": 1, "too_close_to_tell": 11}}, "PBE0-D3(BJ) against ωB97M-V": {"on_each_member's_sign": {"agree": 13, "disagree": 0}, "on_each_pair's_order": {"agree": 69, "disagree": 1, "too_close_to_tell": 8}, "mean_difference": -0.171, "mean_absolute_difference_as_percent_of_the_mean_size": 1.7, "mean_absolute_difference_in_changes_between_members_as_percent_of_their_mean_size": 17.8}, "r²SCAN-D4 against ωB97M-V": {"on_each_member's_sign": {"agree": 13, "disagree": 0}, "on_each_pair's_order": {"agree": 68, "disagree": 0, "too_close_to_tell": 10}, "mean_difference": -0.104, "mean_absolute_difference_as_percent_of_the_mean_size": 1.0, "mean_absolute_difference_in_changes_between_members_as_percent_of_their_mean_size": 9.9}, "B2GP-PLYP-D3(BJ) against ωB97M-V": {"on_each_member's_sign": {"agree": 13, "disagree": 0}, "on_each_pair's_order": {"agree": 68, "disagree": 0, "too_close_to_tell": 10}, "mean_difference": -0.121, "mean_absolute_difference_as_percent_of_the_mean_size": 1.2, "mean_absolute_difference_in_changes_between_members_as_percent_of_their_mean_size": 14.3}, "CCSD(T) against ωB97M-V": {"on_each_member's_sign": {"agree": 13, "disagree": 0}, "on_each_pair's_order": {"agree": 71, "disagree": 0, "too_close_to_tell": 7}, "mean_difference": -0.00692, "mean_absolute_difference_as_percent_of_the_mean_size": 0.2, "mean_absolute_difference_in_changes_between_members_as_percent_of_their_mean_size": 11.0}}}, {"quantity": "the threshold at 0 K of dissociative attachment, with the electron on what remains, in eV", "methods_and_checks": ["A threshold is the least energy that an electron has to bring for the parts at rest, with no barrier or resonance calculated, and a negative one means that the step gives out energy. Single points in PySCF, in a triple-zeta basis with diffuse functions (quadruple zeta for CCSD(T)), on ωB97X-D3(BJ) structures, with a shared spin–orbit shift and, unless the value is vertical, zero-point energy. A member may never have been made. Each ion has the lowest form that any start reached. Other isomers weren't searched for, and may lie lower. Thresholds of attachment aren't checked against measurements."], "members": [{"member": "e⁻ + InH3(C2H4) → InH3⁻ + C2H4 (L = C2H4, ethylene)", "ωB97M-V": -0.18, "PBE0-D3(BJ)": -0.23, "r²SCAN-D4": -0.29, "B2GP-PLYP-D3(BJ)": -0.12, "CCSD(T)": -0.24}, {"member": "e⁻ + InH3(CO) → InH3⁻ + CO (L = CO, carbonyl)", "ωB97M-V": -0.29, "PBE0-D3(BJ)": -0.33, "r²SCAN-D4": -0.39, "B2GP-PLYP-D3(BJ)": -0.22, "CCSD(T)": -0.33}, {"member": "e⁻ + InH3(PH3) → InH3⁻ + PH3 (L = PH3, phosphine)", "ωB97M-V": -0.15, "PBE0-D3(BJ)": -0.15, "r²SCAN-D4": -0.23, "B2GP-PLYP-D3(BJ)": -0.03, "CCSD(T)": -0.17}, {"member": "e⁻ + InH3(PMe3) → InH3⁻ + PMe3 (L = PMe3, trimethylphosphine)", "ωB97M-V": 0.32, "PBE0-D3(BJ)": 0.36, "r²SCAN-D4": 0.27, "B2GP-PLYP-D3(BJ)": 0.47, "CCSD(T)": 0.31}, {"member": "e⁻ + InH3(AsH3) → InH3⁻ + AsH3 (L = AsH3, arsine)", "ωB97M-V": -0.22, "PBE0-D3(BJ)": -0.24, "r²SCAN-D4": -0.33, "B2GP-PLYP-D3(BJ)": -0.09, "CCSD(T)": -0.26}, {"member": "e⁻ + InH3(NH3) → InH3⁻ + NH3 (L = NH3, ammine)", "ωB97M-V": 0.2, "PBE0-D3(BJ)": 0.14, "r²SCAN-D4": 0.08, "B2GP-PLYP-D3(BJ)": 0.25, "CCSD(T)": 0.17}, {"member": "e⁻ + InH3(NHMe2) → InH3⁻ + HNMe2 (L = NHMe2, dimethylamine)", "ωB97M-V": 0.38, "PBE0-D3(BJ)": 0.3, "r²SCAN-D4": 0.26, "B2GP-PLYP-D3(BJ)": 0.47, "CCSD(T)": 0.39}, {"member": "e⁻ + InH3(NMe3) → InH3⁻ + NMe3 (L = NMe3, trimethylamine)", "ωB97M-V": 0.41, "PBE0-D3(BJ)": 0.3, "r²SCAN-D4": 0.27, "B2GP-PLYP-D3(BJ)": 0.52, "CCSD(T)": 0.44}, {"member": "e⁻ + InH3(py) → InH3⁻ + pyridine (L = py, pyridine)", "ωB97M-V": 0.29, "PBE0-D3(BJ)": 0.23, "r²SCAN-D4": 0.19, "B2GP-PLYP-D3(BJ)": 0.4, "CCSD(T)": 0.31}, {"member": "e⁻ + InH3(NCMe) → InH3⁻ + MeCN (L = NCMe, acetonitrile)", "ωB97M-V": 0.02, "PBE0-D3(BJ)": -0.05, "r²SCAN-D4": -0.1, "B2GP-PLYP-D3(BJ)": 0.09, "CCSD(T)": -0.02}, {"member": "e⁻ + InH3(OH2) → InH3⁻ + H2O (L = OH2, aqua)", "ωB97M-V": -0.08, "PBE0-D3(BJ)": -0.17, "r²SCAN-D4": -0.21, "B2GP-PLYP-D3(BJ)": -0.05, "CCSD(T)": -0.13}, {"member": "e⁻ + InH3(OMe2) → InH3⁻ + Me2O (L = OMe2, dimethyl ether)", "ωB97M-V": 0.06, "PBE0-D3(BJ)": -0.06, "r²SCAN-D4": -0.08, "B2GP-PLYP-D3(BJ)": 0.13, "CCSD(T)": 0.06}, {"member": "e⁻ + InH3(SMe2) → InH3⁻ + Me2S (L = SMe2, dimethyl sulfide)", "ωB97M-V": 0.13, "PBE0-D3(BJ)": 0.1, "r²SCAN-D4": 0.04, "B2GP-PLYP-D3(BJ)": 0.23, "CCSD(T)": 0.1}], "agreement": {"margin": 0.05, "all methods": {"on_each_member's_sign": {"agree": 8, "disagree": 2, "too_close_to_tell": 3}, "on_each_pair's_order": {"agree": 67, "disagree": 2, "too_close_to_tell": 9}}, "PBE0-D3(BJ) against ωB97M-V": {"on_each_member's_sign": {"agree": 11, "disagree": 1, "too_close_to_tell": 1}, "on_each_pair's_order": {"agree": 69, "disagree": 2, "too_close_to_tell": 7}, "mean_difference": -0.0531, "mean_absolute_difference_as_percent_of_the_mean_size": 28.2, "mean_absolute_difference_in_changes_between_members_as_percent_of_their_mean_size": 18.0}, "r²SCAN-D4 against ωB97M-V": {"on_each_member's_sign": {"agree": 10, "disagree": 1, "too_close_to_tell": 2}, "on_each_pair's_order": {"agree": 69, "disagree": 0, "too_close_to_tell": 9}, "mean_difference": -0.108, "mean_absolute_difference_as_percent_of_the_mean_size": 51.6, "mean_absolute_difference_in_changes_between_members_as_percent_of_their_mean_size": 9.9}, "B2GP-PLYP-D3(BJ) against ωB97M-V": {"on_each_member's_sign": {"agree": 10, "disagree": 0, "too_close_to_tell": 3}, "on_each_pair's_order": {"agree": 68, "disagree": 0, "too_close_to_tell": 10}, "mean_difference": 0.0892, "mean_absolute_difference_as_percent_of_the_mean_size": 42.5, "mean_absolute_difference_in_changes_between_members_as_percent_of_their_mean_size": 14.2}, "CCSD(T) against ωB97M-V": {"on_each_member's_sign": {"agree": 12, "disagree": 0, "too_close_to_tell": 1}, "on_each_pair's_order": {"agree": 71, "disagree": 0, "too_close_to_tell": 7}, "mean_difference": -0.02, "mean_absolute_difference_as_percent_of_the_mean_size": 13.9, "mean_absolute_difference_in_changes_between_members_as_percent_of_their_mean_size": 11.4}}}]}